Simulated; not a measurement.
{"formula": "CaY5In6", "space_group": "Immm", "property": "Bader charges", "method": {"name": "r²SCAN, with Bader's analysis of the density", "program": "our DFT code", "known_error": "In our tests on over 100 crystals, our DFT code's and VASP's mean charges of an element differed by 0.01 e in the median, and by about 0.3 e at most, in perchlorates, where our DFT code's match a calculation with all the electrons."}, "notes": ["A Bader charge is not an oxidation state: in a salt it's usually smaller, and in an alloy it also counts how the atoms share the space.", "Our own script averages the atoms' charges, and gives any maximum of the density on a bond between two like atoms of a non-metal or metalloid to those atoms.", "Electrons between the atoms, as in an electride, count as an atom's unless the density has a maximum there."], "values": {"mean_charges_e": {"Ca": 1.29, "Y": 1.42, "In": -1.4}, "mean_basin_volumes_Å3": {"Ca": 14.9, "Y": 18.7, "In": 35.3}}, "structure": {"cell": {"a": 5.312, "b": 7.552, "c": 15.962}, "sites": [["Ca", "2a", 0, 0, 0], ["Y", "2d", 0.5, 0, 0.5], ["Y", "4i", 0, 0, 0.3315], ["Y", "4j", 0.5, 0, 0.162], ["In", "4h", 0, 0.243, 0.5], ["In", "8l", 0, 0.2535, 0.168]], "relaxed_in": "r²SCAN", "starting_structure": "a calculated one from the Alexandria database"}, "ground_state": {"method": "r²SCAN", "program": "our DFT code", "energy_above_hull_meV_per_atom": 15, "magnetic_order": "none"}, "run_times": {"this_property": ["Our DFT code, r²SCAN single point with Bader charges (12 atoms, 320 k-points): 15 s on 16 vCPUs (AMD EPYC)."]}}